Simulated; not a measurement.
{"material": "amorphous Ge₄₂P₈Se₃₁Te₁₉", "nominal_atomic_percent": {"Ge": 42.0, "P": 8.0, "Se": 31.0, "Te": 19.0}, "how_its_cells_were_made": "A learned potential (a NEP) cooled 6 melts of about 100 atoms (starting temperature 1200 K) at 0.7 K/ps, under 0.3 GPa, and another, PET-MAD, annealed them. VASP, in r²SCAN+rVV10 without spin, then relaxed each glass's atoms and volume at 0 K. The melts were cooled under a load, which was chosen to bring six trial glasses near their measured densities. So fast a quench leaves more disorder than a real glass has, and the composition may really crystallise or unmix.", "cells": 6, "density": {"method": "The volume that VASP's r²SCAN+rVV10 gave after the learned potential's quench.", "known_error": "It was about 4% under the measured density in 32 chalcogenide glasses and films.", "g_per_cm3": 4.84}, "thermal_conductivity": {"method": "Calculated by the harmonic theory of Allen and Feldman, in r²SCAN+rVV10 without spin, by our plane-wave PAW DFT code. That relaxed each cell's atoms again at its volume, to 0.003 eV/Å, and found its force constants by perturbation theory, at 300 eV and Γ. They were interpolated to 4×4×4 wavevectors, with the long-ranged forces of the Born charges. Those forces are left out in cells 1, 3 and 5, where the filled and empty levels at that k-point, which may be a defect's, lie within 0.5 eV, and the levels there are smeared by 0.05 eV. A mode's diffusivity sums its couplings to the others by the heat flux, and we gave that sum's delta function a Gaussian's standard deviation of 0.39 to 0.41 meV, which is four spacings of the lower half of the modes. The modes have Bose–Einstein statistics, and the structure is frozen at every temperature. Anharmonicity, the long free paths of sound waves, any electrons' heat and a film's interfaces are left out.", "known_error": "It usually reads low, and it failed its check on changes. For about 35 chalcogenide glasses and films at room temperature, it gave a median of about 0.75 of the measured value, and 0.6 to 1.15 for eight in ten. Most bulk selenides read about 0.7, as did Ge₂Sb₂Te₅, the best-measured film, while one laboratory's films and two Te-rich glasses mostly read high. It followed the changes among bulk Ge–Ga–Se glasses, but among like tellurides it did worse than assuming none. Other temperatures are unchecked, and many such glasses soften or crystallise below 600 K.", "numerical_tests": "In tests on about ten chalcogenide cells, another k-point moved the value at 300 K by up to 4%, and the recommended 500 eV by about 1% at most. Leaving out the Born charges' forces lowered it by 2 to 6%. VASP's force constants, with our own sum, gave 7% more in one cell. Twice the atoms moved GeSe₂'s by −1 ± 3%.", "at_300_k_w_per_m_k": 0.17, "its_standard_error_over_the_cells": 0.004, "by_cell_at_300_k_w_per_m_k": {"1": 0.168, "2": 0.171, "3": 0.16, "4": 0.165, "5": 0.169, "6": 0.187}, "thermal_diffusivity_at_300_k_mm2_per_s": 0.121, "by_temperature_w_per_m_k": {"100 K": 0.154, "150 K": 0.163, "200 K": 0.167, "250 K": 0.169, "300 K": 0.17, "400 K": 0.171, "500 K": 0.172, "600 K": 0.172}}, "minimum_thermal_conductivity": {"method": "Cahill and Pohl's formula, for comparison, with the speeds of sound from Voigt's averages of VASP's r²SCAN+rVV10 elastic constants. For those a learned potential proposed how the ions follow a strain.", "known_error": "It reads high. For about 35 chalcogenides, the value at 300 K was a median 1.3 times the measured one, and 1.1 to 2.1 for eight in ten. Such cells' Young's moduli average about 14% under the measured ones, so the speeds are probably a little low.", "longitudinal_and_transverse_speeds_km_per_s": [2.68, 1.47], "at_300_k_w_per_m_k": 0.33, "at_high_temperature_w_per_m_k": 0.34}, "thermodynamics": {"method": "Our harmonic sums over the same r²SCAN+rVV10 modes of our DFT code, at constant volume.", "known_error": "They weren't checked against measurements. They leave out anharmonicity, expansion, the glass transition and the configurational entropy.", "heat_capacity_j_per_g_k": {"100 K": 0.213, "150 K": 0.253, "200 K": 0.273, "250 K": 0.283, "300 K": 0.29, "400 K": 0.296, "500 K": 0.299, "600 K": 0.301}, "vibrational_entropy_at_300_k_j_per_k_and_mole_of_atoms": 40.7, "zero_point_energy_mev_per_atom": 26.8}, "vibrations": {"method": "Our sums over the same harmonic r²SCAN+rVV10 modes and Allen–Feldman diffusivities of our DFT code, with the cells pooled. A participation ratio is 1 where all atoms share a mode's energy equally.", "known_error": "They weren't checked against measurements. In four cells of various glasses, VASP's wavenumbers agreed within about 5 cm⁻¹ (root mean square). So small a cell describes the lowest band poorly, and overstates a localised mode's participation ratio.", "columns": ["per cent of the modes", "their mean diffusivity in mm²/s", "per cent of the conductivity at 300 K", "their mean participation ratio at Γ", "per cent of the infrared intensity at Γ, by the Born charges of cells 2, 4 and 6"], "by_wavenumber_per_cm": {"0 to 50": [13.9, 0.33, 39.8, 0.4, 2.9], "50 to 100": [28.1, 0.17, 41.2, 0.44, 11.8], "100 to 150": [16.0, 0.08, 10.9, 0.3, 18.6], "150 to 200": [15.0, 0.038, 4.7, 0.19, 22.5], "200 to 250": [12.3, 0.025, 2.4, 0.13, 23.0], "250 to 300": [8.7, 0.013, 0.9, 0.08, 14.0], "300 to 350": [3.2, 0.004, 0.1, 0.04, 3.5], "350 to 400": [1.9, 0.001, 0.0, 0.02, 2.8], "400 to 450": [0.6, 0.001, 0.0, 0.03, 0.4], "450 to 500": [0.2, 0.0, 0.0, 0.02, 0.3]}}, "dielectric_response": {"method": "Perturbation theory in r²SCAN+rVV10 by our DFT code, on one shifted k-point, with the ions' part from the harmonic modes at Γ. One soft mode can dominate that part in a cell, so these are medians over cells 2, 4 and 6.", "known_error": "These weren't checked against measurements, and defect levels in a quenched cell's gap can inflate them. In 99 chalcogenide cells the electronic constant was a median 6% above that of a method in VASP, and the static one 9%. In cells 2, 4 and 6, the program warned that the k-points may be too few for this response.", "electronic_dielectric_constant": 13.0, "static_dielectric_constant": 22.9, "mean_born_charges_e": {"Ge": 2.2, "P": -0.89, "Se": -1.96, "Te": -1.38}}, "run_times": ["r²SCAN+rVV10 relaxation, perturbation theory and Allen–Feldman sums in our DFT code, 3 runs (100 atoms): 810 to 887 s each on 16 vCPUs (AMD EPYC).", "r²SCAN+rVV10 relaxation, perturbation theory with a field and Allen–Feldman sums in our DFT code, 3 runs (100 atoms): 805 to 909 s each on 16 vCPUs (AMD EPYC)."]}